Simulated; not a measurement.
{"material": "amorphous Si₉₀Mg₁₀ oxynitride with 16% N", "nominal_atomic_percent": {"Mg": 3.62, "N": 10.2, "O": 53.56, "Si": 32.62}, "how_its_cells_were_made": "The learned potential PET-MAD-S 1.6 cooled 6 melts of about 98 atoms (starting temperature 3700 to 4300 K) at 82 to 95 K/ps, with its pressure corrected to DFT's, to 45% of their starting temperature, and then to 300 K in a few ps. VASP, in r²SCAN+rVV10 without spin, then relaxed each glass's atoms and volume at 0 K. Springs kept the hot anions from pairing. So fast a quench leaves more disorder than a real glass has, and the composition may really crystallise or unmix.", "cell": "Number 1 of 6. One cell's values scatter about the glass's.", "atoms_in_the_cell": {"Mg": 4, "N": 10, "O": 53, "Si": 32}, "structure": {"method": "A learned potential's quench, last relaxed in r²SCAN+rVV10 by our DFT code.", "cubic_cell_side_angstrom": 10.815, "positions_angstrom": {"Mg": [[3.6, 2.07, 9.74], [0.79, 8.81, 7.54], [6.49, 8.31, 6.08], [3.27, 5.02, 9.93]], "N": [[4.43, 3.56, 0.28], [3.1, 5.5, 6.28], [10.79, 9.64, 5.93], [5.34, 7.04, 7.25], [5.03, 9.34, 5.18], [8.99, 0.47, 1.6], [6.87, 4.82, 1.21], [6.64, 0.14, 3.21], [5.63, 4.36, 7.32], [3.09, 8.52, 7.27]], "O": [[4.43, 4.95, 2.51], [6.69, 3.22, 9.54], [3.3, 3.73, 8.48], [2.24, 6.36, 3.72], [8.05, 9.9, 6.78], [9.73, 4.79, 0.84], [2.38, 9.06, 4.95], [2.47, 8.44, 2.13], [3.94, 10.48, 2.86], [1.25, 10.52, 3.33], [10.26, 4.79, 7.75], [3.21, 6.75, 8.9], [5.47, 5.53, 9.7], [6.37, 9.75, 8.71], [7.61, 6.21, 8.39], [9.79, 6.47, 9.76], [8.78, 5.74, 3.03], [8.6, 5.64, 5.72], [1.43, 4.27, 1.55], [7.7, 7.79, 4.71], [7.94, 2.88, 7.28], [5.82, 7.25, 1.93], [8.64, 3.1, 2.36], [0.44, 5.7, 5.48], [9.38, 1.08, 6.1], [8.0, 8.8, 2.13], [4.26, 8.94, 9.92], [2.23, 10.69, 0.88], [5.66, 2.68, 2.68], [3.45, 0.26, 6.5], [9.84, 3.46, 5.5], [4.93, 0.74, 10.07], [8.79, 8.61, 8.8], [5.11, 1.18, 4.74], [0.78, 7.0, 7.94], [7.55, 7.38, 10.78], [8.99, 10.28, 4.13], [0.31, 8.13, 3.64], [0.71, 6.69, 1.45], [8.47, 0.32, 9.42], [5.59, 1.69, 7.39], [1.76, 3.89, 4.24], [6.2, 9.57, 0.55], [6.48, 5.57, 3.93], [1.74, 9.19, 9.42], [10.72, 10.44, 10.41], [9.96, 2.11, 0.15], [7.47, 2.4, 4.73], [3.05, 2.56, 2.46], [1.07, 5.21, 10.02], [3.71, 2.88, 6.02], [2.0, 1.07, 9.4], [0.3, 2.24, 2.64]], "Si": [[8.47, 4.65, 1.85], [5.17, 10.37, 3.9], [3.1, 8.41, 9.0], [9.3, 10.34, 5.71], [7.93, 6.27, 4.37], [8.17, 10.29, 2.74], [10.0, 4.94, 6.14], [0.45, 5.27, 0.75], [9.73, 2.04, 1.79], [1.42, 7.36, 2.74], [5.42, 10.09, 10.03], [7.94, 9.94, 8.44], [8.4, 7.16, 9.44], [5.88, 5.69, 2.43], [4.45, 1.48, 6.25], [3.91, 4.13, 7.03], [6.47, 3.0, 7.92], [5.95, 4.22, 10.62], [1.92, 5.36, 4.95], [1.51, 10.66, 10.24], [6.05, 5.84, 8.13], [3.55, 9.52, 5.96], [0.85, 9.41, 4.51], [8.64, 2.47, 5.88], [6.39, 1.75, 3.74], [4.36, 3.39, 1.96], [1.59, 3.22, 2.78], [6.86, 8.23, 1.14], [2.46, 10.06, 2.33], [0.11, 5.87, 8.77], [9.46, 0.56, 10.72], [3.67, 6.88, 7.2]]}}, "density": {"method": "The volume that VASP's r²SCAN+rVV10 gave after the learned potential's quench.", "known_error": "It was 4% from the measured density (root mean square) in 45 oxide glasses and dense films.", "g_per_cm3": 2.6}, "thermal_conductivity": {"method": "Calculated by the harmonic theory of Allen and Feldman, in r²SCAN+rVV10 without spin, by our plane-wave PAW DFT code. That relaxed the cell's atoms again at its volume, to 0.003 eV/Å, and found its force constants by perturbation theory, at 500 eV and Γ. They were interpolated to 4×4×4 wavevectors, with the long-ranged forces of the Born charges. A mode's diffusivity sums its couplings to the others by the heat flux, and we gave that sum's delta function a Gaussian's standard deviation of 1.6 meV, which is four spacings of the lower half of the modes. The modes have Bose–Einstein statistics, and the structure is frozen at every temperature. Anharmonicity, the long free paths of sound waves, any electrons' heat and a film's interfaces are left out.", "known_error": "It usually reads low, and it failed its check on films. For about 55 bulk oxide glasses at room temperature, it gave a median 0.8 of the measured value, and 0.65 to 1.1 for eight in ten. About a quarter of those were measured as diffusivities, which we multiplied by our own heat capacities. For 19 oxide and nitride films the median was 0.8 too, but that range was 0.5 to 1.6, and it predicted the changes between one laboratory's films no better than assuming none. In–Zn and In–Ga–Zn oxides read 0.45 to 0.75, and no oxide of Hf or Zr could be checked. Other temperatures are nearly unchecked, and the cold values can be much lower still, as Si₃N₄'s was at 100 K.", "at_300_k_w_per_m_k": 1.01, "along_x_y_and_z_at_300_k_w_per_m_k": [0.973, 0.978, 1.08], "by_temperature_w_per_m_k": {"100 K": 0.46, "150 K": 0.668, "200 K": 0.817, "250 K": 0.926, "300 K": 1.01, "400 K": 1.12, "500 K": 1.19, "600 K": 1.24}}, "dielectric_response": {"method": "Perturbation theory in r²SCAN+rVV10 by our DFT code, on a shifted 2×2×2 mesh, with the ions' part from the harmonic modes at Γ. One soft mode can dominate that part in a cell.", "known_error": "These weren't themselves checked against measurements. In 356 oxide cells both constants were a median 2% above those of a method in VASP, whose static constant erred by about 25% against measured oxides. That one was 1.6 to 1.8 times too high for five of nine films with much La or Zr, and only 0.4 to 0.6 of the four highest measured constants, those of Nb₂O₅, SrTa₂O₆, LaLuO₃ and a bismuth borate.", "electronic_dielectric_constant": 2.58, "static_dielectric_constant": 5.4, "mean_born_charges_e": {"Mg": 2.02, "N": -2.01, "O": -1.7, "Si": 3.19}}, "run_times": ["r²SCAN+rVV10 relaxation, perturbation theory with a field and Allen–Feldman sums in our DFT code (99 atoms): 396 s on 16 vCPUs (AMD EPYC)."]}